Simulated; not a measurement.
{"formula": "YbTe", "space_group": "Fm-3m", "property": "the elastic constants, and the bulk, shear and Young's moduli", "method": {"name": "small strains, starting from the crystal as relaxed in BLYP", "program": "our DFT code", "run_in": "BLYP", "as_run": ["Our DFT code strained the relaxed crystal, in BLYP."], "in_general": "The cell is strained slightly along each independent direction, its atoms are relaxed, and the elastic constants are read from the stresses, in the ground state's own method and magnetic order. The moduli are Hill's means for a dense polycrystal at 0 K. They say how a perfect crystal gives at first, and nothing of when it yields or breaks. Our DFT code, VASP or ABINIT gives the forces and stresses, and our own scripts fit the constants to them. Outside our DFT code they also relax the atoms, and they correct VASP's stress for its cutoff."}, "notes": ["Our DFT code strained the relaxed crystal, in BLYP."], "values": {"bulk_modulus_in_GPa": 33, "shear_modulus_in_GPa": 24, "Young's_modulus_in_GPa": 59}, "structure": {"cell": {"a": 6.466}, "sites": [["Yb", "4a", 0, 0, 0], ["Te", "4b", 0.5, 0.5, 0.5]], "relaxed_in": "BLYP", "starting_structure": "a measured one from the Crystallography Open Database"}, "notes_on_the_results": {"notes": ["Elastic constants in GPa (atoms relaxed under strains of about 2%): C₁₁ = 78.3, C₁₂ = 10.1, C₄₄ = 19.6.", "A polycrystal, by Hill's mean: bulk modulus 32.8 GPa, shear modulus 24.5 GPa, Young's modulus 58.8 GPa, Poisson's ratio 0.20."]}, "run_times": {"this_calculation": ["Our DFT code, BLYP relaxation in a fixed cell for the elastic constants, 2 runs (2 atoms, 18×18×18 k-mesh, 1 step): 8 to 9 s each on 16 vCPUs (Intel Xeon)."]}}